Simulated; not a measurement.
{"material": "amorphous SiO₂/largely crystalline HfO₂ with an oxide layer of 75% Ge and 25% Nb", "family": "dipole layers between amorphous silica and largely crystalline hafnia", "design": {"dopant": "Nb", "codopant": "Ge", "share": 75}, "added_cations_1e14_per_cm2": {"Ge": 5.44, "Nb": 1.81}, "method": "Learned potentials made this structure. NEP89 quenched the two films, and PET-MAD relaxed them, and then, with every mass set to 25 u, melted the middle of the stack at 5000 K, held it at 3200 K for 4.5 ps, cooled it to 1400 K in 9 ps and then to 100 K, and relaxed it. r²SCAN at 500 eV (PAW, Γ point, dipole correction) then relaxed it for up to 12 steps, towards 0.12 eV/Å. Atoms tagged 0 stayed where the potentials put them, and those tagged 2 moved as one body. The undoped stacks' and crystalline oxides' values were calculated beforehand in the DFT code, with the same PAW files. A threshold shift is the vacuum step of a blank, which is the same stack with a layer of HfO₂, less this stack's.", "check_against_measurements": "This method missed its check: for six elements, differences between mean shifts were 0.32 V off, where 0.25 was allowed and predicting no change gives 0.44. That supports a large change's direction, and not its size. The other quantities are unchecked. No measured shift was compared for Ge. No measured shift was compared for Nb.", "limits": "There is no silicon channel, gate metal or fixed charge, and the layer was put at the interface by hand. The potentials have no explicit long-range electrostatics. PET-MAD's energies favour large dipoles more than r²SCAN's do, so it probably exaggerates differences between layers. The slab's free faces can set its gap. The melt's height is fixed by an assumed volume for each oxide, which the added thickness mostly repeats.", "note": "This is one small glass. Its step scatters from glass to glass by 0.6 to 1.2 V, depending on the layer, so only the mean of many is a prediction. A state's shares are as the DFT code divides it among the atoms, and another division would give other shares.", "zero_of_the_shifts": "The blank only adds HfO₂ to HfO₂, which should shift nothing, yet its vacuum step lies 0.26 ± 0.05 V from that of the stack with no layer, for an unknown cause. So the zero of these shifts is unsure by about that much, and those from the blank were mostly more negative than the measured ones. This layer's mean shift is negative from the blank and positive from the stack with no layer, so the calculation doesn't show which way it moves a threshold.", "threshold_shift_of_all_cells_V": {"mean": -0.084, "standard_error": 0.078, "cells": 128, "mean_from_the_stack_with_no_layer": 0.18}, "r2SCAN": {"vacuum_step_hafnia_less_silica_eV": -1.799, "slab_gap_eV": 3.51, "highest_filled_state_shares": {"O": 0.96, "Si": 0.02, "Hf": 0.01, "Nb": 0.0, "Ge": 0.0}, "lowest_empty_state_shares": {"O": 0.44, "Si": 0.0, "Hf": 0.27, "Nb": 0.1, "Ge": 0.2}, "threshold_shift_V": 0.883, "largest_force_left_eV_per_angstrom": 1.228, "dopants": {"Ge": {"effective_coordination_number": 4.65, "oxygen_bond_angstrom": 1.823, "share_of_its_oxygens_on_Si": 0.16, "share_of_its_oxygens_on_Hf": 0.76}, "Nb": {"effective_coordination_number": 4.62, "oxygen_bond_angstrom": 1.915, "share_of_its_oxygens_on_Si": 0.2, "share_of_its_oxygens_on_Hf": 0.6}}, "Si_O_Si_bridges": 42, "oxygens_on_one_Si": 12, "O_O_bonds": 0}, "structure_from_the_learned_potentials": {"cell_angstrom": [10.5, 10.5, 30.0], "elements": "O O O O O O O O O O Si O O Si O Si O Si Si Si O O Si O Si Si O O O O O O O O O Si Si Si Si O O O O Si Si Si Si O O O O O O Si O Si Si Si O Si Si O O O Si O O O O O O O O O Hf O O Hf O O O O Hf Hf O Hf Hf O O O O O O O Hf Hf Hf O O O Hf O O O O Hf O O O O O Hf Hf O O O O Hf O O O Hf Hf O O Hf Hf O O O Hf O Hf O O Hf Hf O Hf O Hf O O O O O Nb O O Ge O O O Nb Ge O O Ge O Ge Ge O O O O O O O Ge", "tags": "1111110101100110011011001100011111101000000011001010110101000101010000002122121222221111211211111221122111122212122222112121221122222111112122111111111111111111111111111", "positions_angstrom": [[10.307, 3.895, 13.852], [4.703, 7.708, 19.254], [9.552, 9.835, 11.166], [1.363, 0.549, 10.413], [9.771, 4.91, 11.463], [8.559, 5.544, 15.565], [4.453, 9.65, 7.156], [9.383, 0.494, 14.182], [8.537, 1.467, 6.707], [8.751, 7.216, 11.016], [3.238, 4.423, 11.653], [7.376, 3.233, 5.394], [0.946, 4.693, 7.396], [4.819, 4.383, 14.431], [5.779, 0.226, 11.034], [6.876, 3.673, 9.318], [5.668, 2.308, 6.919], [5.436, 0.19, 12.626], [1.661, 2.145, 10.685], [7.638, 4.477, 6.435], [7.486, 4.8, 10.319], [6.985, 2.126, 9.789], [7.037, 1.801, 6.18], [3.736, 7.984, 9.215], [7.522, 9.077, 17.161], [10.46, 10.307, 9.921], [4.227, 7.091, 6.808], [0.634, 2.072, 6.988], [2.06, 8.692, 7.289], [8.376, 8.748, 13.18], [1.752, 4.865, 12.171], [3.672, 5.442, 10.422], [6.793, 0.349, 13.507], [0.498, 2.582, 11.734], [0.326, 7.995, 12.585], [10.15, 5.696, 7.42], [9.36, 8.414, 11.952], [1.544, 3.213, 7.725], [5.978, 0.838, 9.566], [6.539, 0.26, 5.802], [0.088, 8.867, 9.122], [5.784, 6.479, 8.785], [7.687, 3.846, 7.933], [4.573, 2.698, 8.045], [4.831, 7.685, 12.856], [4.585, 6.738, 9.928], [0.469, 8.68, 7.54], [9.09, 5.178, 6.295], [3.287, 7.27, 13.326], [5.279, 3.87, 8.96], [4.775, 9.272, 12.898], [10.352, 9.984, 6.764], [3.058, 2.834, 11.217], [8.081, 10.058, 14.121], [9.738, 0.863, 8.894], [0.339, 4.087, 12.313], [5.798, 6.813, 7.178], [8.861, 5.701, 10.404], [4.536, 1.378, 9.001], [9.944, 0.983, 7.294], [3.575, 8.362, 7.626], [4.255, 4.502, 12.9], [6.461, 5.6, 6.348], [1.644, 1.74, 14.622], [6.073, 9.755, 7.019], [4.251, 1.205, 13.101], [9.519, 5.755, 8.913], [6.605, 8.215, 6.867], [3.15, 3.108, 7.384], [6.627, 10.364, 8.435], [1.504, 2.949, 9.313], [10.481, 7.232, 7.023], [4.636, 1.29, 22.788], [2.98, 2.71, 20.588], [1.134, 8.011, 24.178], [1.131, 9.264, 22.595], [0.902, 6.282, 14.71], [6.382, 5.426, 23.078], [8.203, 2.55, 15.579], [1.136, 6.539, 22.79], [6.382, 4.051, 24.548], [8.13, 9.266, 22.595], [9.883, 5.428, 23.078], [4.635, 2.759, 24.18], [6.592, 4.925, 17.232], [9.874, 1.211, 18.972], [2.702, 1.267, 19.197], [10.25, 3.877, 16.428], [8.133, 6.542, 22.788], [1.158, 10.193, 18.844], [1.034, 2.365, 19.015], [1.136, 4.013, 22.598], [7.777, 9.442, 15.608], [7.93, 0.724, 19.5], [10.257, 1.888, 15.275], [4.635, 3.918, 20.452], [1.238, 8.945, 20.53], [2.885, 1.611, 24.605], [2.883, 4.052, 24.556], [3.942, 0.483, 15.814], [8.146, 3.82, 20.382], [9.879, 1.613, 24.605], [2.885, 6.863, 24.606], [8.602, 2.924, 18.425], [4.547, 5.671, 15.395], [1.036, 3.787, 20.482], [0.934, 5.195, 19.121], [6.383, 9.303, 24.553], [8.134, 1.294, 22.779], [4.634, 6.541, 22.786], [2.822, 10.413, 20.898], [9.881, 0.177, 23.079], [4.604, 9.299, 20.505], [6.382, 6.86, 24.605], [9.883, 6.862, 24.604], [4.639, 9.266, 22.593], [4.63, 4.014, 22.597], [2.883, 0.177, 23.078], [3.478, 2.414, 17.812], [10.01, 10.336, 20.842], [1.132, 1.289, 22.795], [6.355, 6.35, 18.845], [4.635, 8.01, 24.178], [9.815, 5.17, 20.982], [2.884, 9.304, 24.547], [8.133, 2.761, 24.174], [6.49, 6.197, 15.397], [7.215, 7.709, 19.981], [8.133, 4.019, 22.592], [6.388, 1.61, 24.602], [8.132, 8.011, 24.179], [9.882, 4.054, 24.549], [6.386, 0.174, 23.077], [10.1, 6.838, 17.607], [8.936, 9.238, 18.046], [0.418, 8.58, 17.519], [8.192, 9.314, 20.409], [1.944, 7.719, 18.798], [1.133, 2.762, 24.182], [8.338, 5.417, 19.029], [2.884, 5.424, 23.082], [9.878, 9.304, 24.55], [2.874, 5.274, 20.922], [4.4, 5.34, 19.004], [6.222, 2.684, 19.922], [2.964, 7.893, 21.028], [8.15, 3.833, 16.805], [6.425, 9.96, 17.919], [2.281, 9.737, 13.726], [3.026, 0.741, 14.304], [6.128, 2.038, 17.258], [1.097, 8.649, 15.727], [6.901, 7.529, 17.149], [1.63, 7.987, 13.96], [10.236, 5.137, 15.184], [4.242, 3.043, 15.134], [4.658, 0.498, 19.295], [6.31, 1.099, 18.784], [10.195, 0.991, 17.005], [3.195, 6.662, 19.674], [9.974, 6.192, 19.288], [6.442, 4.432, 14.417], [6.031, 7.264, 13.822], [9.757, 2.642, 20.674], [5.188, 7.254, 11.326], [6.373, 10.094, 21.039], [10.047, 7.805, 20.16], [6.364, 5.11, 20.844], [4.526, 2.013, 16.495]]}, "structure_after_r2SCAN": {"cell_angstrom": [10.5, 10.5, 30.0], "elements": "O O O O O O O O O O Si O O Si O Si O Si Si Si O O Si O Si Si O O O O O O O O O Si Si Si Si O O O O Si Si Si Si O O O O O O Si O Si Si Si O Si Si O O O Si O O O O O O O O O Hf O O Hf O O O O Hf Hf O Hf Hf O O O O O O O Hf Hf Hf O O O Hf O O O O Hf O O O O O Hf Hf O O O O Hf O O O Hf Hf O O Hf Hf O O O Hf O Hf O O Hf Hf O Hf O Hf O O O O O Nb O O Ge O O O Nb Ge O O Ge O Ge Ge O O O O O O O Ge", "tags": "1111110101100110011011001100011111101000000011001010110101000101010000002122121222221111211211111221122111122212122222112121221122222111112122111111111111111111111111111", "positions_angstrom": [[10.552, 3.93, 13.884], [4.872, 7.284, 18.702], [9.478, 9.844, 11.118], [1.336, 0.536, 10.423], [9.729, 4.935, 11.522], [8.74, 5.363, 15.343], [4.453, 9.65, 7.156], [9.642, 0.34, 13.995], [8.537, 1.467, 6.707], [8.723, 7.216, 10.949], [3.253, 4.374, 11.581], [7.376, 3.233, 5.394], [0.946, 4.693, 7.396], [4.894, 4.236, 14.338], [5.776, 0.178, 11.006], [6.876, 3.673, 9.318], [5.668, 2.308, 6.919], [5.629, 0.161, 12.614], [1.649, 2.129, 10.677], [7.638, 4.477, 6.435], [7.479, 4.796, 10.323], [6.981, 2.125, 9.793], [7.037, 1.801, 6.18], [3.736, 7.984, 9.215], [7.761, 8.718, 16.881], [10.444, 10.306, 9.911], [4.227, 7.091, 6.808], [0.634, 2.072, 6.988], [2.06, 8.692, 7.289], [8.556, 8.614, 13.19], [1.762, 4.894, 11.964], [3.77, 5.441, 10.433], [7.074, 0.377, 13.319], [0.488, 2.609, 11.713], [0.475, 8.008, 12.269], [10.15, 5.696, 7.42], [9.418, 8.379, 11.842], [1.544, 3.213, 7.725], [5.978, 0.838, 9.566], [6.539, 0.26, 5.802], [0.088, 8.867, 9.122], [5.784, 6.479, 8.785], [7.687, 3.846, 7.933], [4.573, 2.698, 8.045], [5.026, 7.667, 12.748], [4.611, 6.755, 9.901], [0.469, 8.68, 7.54], [9.09, 5.178, 6.295], [3.48, 7.223, 13.123], [5.279, 3.87, 8.96], [5.07, 9.233, 13.033], [10.352, 9.984, 6.764], [3.074, 2.772, 11.189], [8.268, 10.01, 13.994], [9.738, 0.863, 8.894], [0.374, 4.124, 12.295], [5.798, 6.813, 7.178], [8.856, 5.687, 10.396], [4.536, 1.378, 9.001], [9.944, 0.983, 7.294], [3.575, 8.362, 7.626], [4.16, 4.362, 12.907], [6.461, 5.6, 6.348], [1.853, 1.734, 14.376], [6.073, 9.755, 7.019], [4.504, 1.192, 13.197], [9.519, 5.755, 8.913], [6.605, 8.215, 6.867], [3.15, 3.108, 7.384], [6.627, 10.364, 8.435], [1.504, 2.949, 9.313], [10.481, 7.232, 7.023], [4.944, 0.816, 22.295], [3.216, 2.172, 20.338], [1.442, 7.537, 23.685], [1.439, 8.791, 22.101], [1.101, 6.278, 14.413], [6.691, 4.953, 22.584], [8.426, 2.455, 15.241], [1.444, 6.066, 22.297], [6.69, 3.578, 24.054], [8.438, 8.793, 22.102], [10.191, 4.954, 22.584], [4.944, 2.286, 23.686], [6.763, 4.553, 16.96], [10.24, 0.95, 18.592], [3.013, 0.858, 18.888], [10.481, 3.784, 16.358], [8.441, 6.069, 22.294], [1.4, 9.941, 18.432], [1.465, 2.127, 18.489], [1.445, 3.54, 22.105], [7.76, 9.496, 15.472], [8.366, 0.414, 19.102], [10.452, 1.855, 14.963], [4.854, 3.395, 19.832], [1.525, 8.555, 20.056], [3.193, 1.138, 24.112], [3.191, 3.579, 24.063], [3.913, 0.486, 15.931], [8.5, 3.475, 19.928], [10.187, 1.14, 24.112], [3.194, 6.39, 24.112], [8.871, 2.625, 18.1], [4.746, 5.562, 15.278], [1.45, 3.458, 20.028], [1.553, 5.113, 18.78], [6.691, 8.83, 24.06], [8.442, 0.821, 22.286], [4.942, 6.068, 22.293], [3.138, 9.913, 20.416], [10.189, -0.297, 22.585], [4.946, 8.798, 19.985], [6.69, 6.387, 24.111], [10.192, 6.389, 24.11], [4.948, 8.792, 22.1], [4.939, 3.541, 22.103], [3.191, -0.296, 22.584], [4.178, 2.326, 18.002], [10.293, 9.873, 20.407], [1.441, 0.816, 22.301], [6.512, 5.999, 18.509], [4.943, 7.537, 23.684], [10.193, 4.77, 20.424], [3.192, 8.83, 24.053], [8.442, 2.287, 23.681], [6.717, 5.959, 15.083], [7.339, 7.336, 19.7], [8.442, 3.545, 22.099], [6.696, 1.136, 24.109], [8.441, 7.538, 23.686], [10.19, 3.581, 24.056], [6.694, -0.299, 22.584], [10.618, 6.385, 16.949], [9.248, 8.771, 17.605], [0.725, 8.316, 17.111], [8.432, 8.943, 19.866], [2.269, 7.549, 18.239], [1.442, 2.289, 23.689], [8.717, 5.137, 18.507], [3.192, 4.951, 22.589], [10.187, 8.831, 24.057], [3.201, 4.717, 20.491], [4.58, 4.972, 18.533], [6.557, 2.168, 19.675], [3.177, 7.356, 20.522], [8.392, 3.646, 16.55], [6.878, 9.356, 18.102], [2.56, 9.692, 13.528], [3.191, 0.674, 14.266], [6.48, 1.44, 16.986], [1.251, 8.66, 15.349], [7.161, 7.196, 16.78], [1.79, 7.947, 13.628], [10.528, 5.23, 15.301], [4.394, 2.957, 15.219], [4.892, 0.026, 18.81], [6.637, 0.672, 18.609], [10.41, 0.85, 16.637], [3.276, 6.17, 19.114], [10.372, 5.817, 18.716], [6.503, 4.201, 14.127], [6.242, 7.09, 13.6], [10.178, 2.294, 20.244], [5.323, 7.354, 11.202], [6.644, 9.832, 20.539], [10.365, 7.414, 19.526], [6.638, 4.651, 20.252], [4.883, 1.873, 16.476]]}, "run_times": ["melt and quench of 2 cells with the learned potential PET-MAD, 64 runs (169 atoms): 3,325 to 6,371 s each on 4 vCPUs (AMD EPYC, Intel Xeon).", "r²SCAN relaxation, 128 runs (169 atoms): 109 to 1,990 s each on 16 vCPUs (AMD EPYC, Intel Xeon).", "HSE06 single point, 4 runs (169 atoms): 419 to 728 s each on 16 vCPUs (AMD EPYC, Intel Xeon)."]}